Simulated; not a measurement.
{"formula": "HfFePdAl", "space_group": "F-43m", "property": "plasma frequency and Fermi velocity", "method": {"name": "r²SCAN", "program": "The DFT code and BoltzTraP2 26.3.1", "known_error": "In our tests on 28 metals, its plasma frequencies missed the measured ones by 13% in the median and were mostly too high, most of all in the magnets Fe and FeSn, at 1.7 and 2.6 times the measured."}, "notes": ["BoltzTraP2 interpolated the bands from 168 irreducible k-points. The sums over the Fermi surface are at 300 K, without spin–orbit coupling. The plasma frequency is Drude's, unscreened. All electrons are taken to have one mean free path λ, which isn't calculated. Correlations that make electrons heavier are left out.", "These are the figures of the magnetic order that is given, and can change much with that order.", "The remaining notes are on the crystal's structure and ground state.", "r²SCAN puts the magnetic metals Cr, Fe and Co too low in energy beside many of their compounds, so one that has been made can seem unstable, most of all where that element is among its competing phases.", "r²SCAN can give a metal moments that are too large, or that the real one lacks, and can choose the wrong order."], "caution": "The crystal's structure or ground state is in some doubt; see the notes after the results.", "values": {"plasma_frequency_eV": 3.33, "rms_fermi_velocity_1e5_m_per_s": 3.87, "resistivity_times_mean_free_path_1e-16_ohm_m2": 18.0}, "structure": {"cell": {"a": 6.245}, "sites": [["Hf", "4a", 0, 0, 0], ["Fe", "4c", 0.25, 0.25, 0.25], ["Pd", "4d", 0.75, 0.75, 0.75], ["Al", "4b", 0.5, 0.5, 0.5]], "relaxed_in": "r²SCAN", "starting_structure": "a calculated one from the Open Quantum Materials Database"}, "ground_state": {"method": "r²SCAN", "program": "dft", "energy_above_hull_meV_per_atom": 101, "magnetic_order": "antiferromagnetic"}, "notes_on_the_results": {"notes": ["On their own k-mesh, these sums have 0.43 states per eV and atom at the Fermi level.", "The remaining notes are on the crystal's structure and ground state.", "In its magnetic order, a distortion strains the crystal by up to 0.2%, which is averaged out in the structure that is given."]}, "run_times": {"this_property": ["r²SCAN single point with band energies, 3 runs (8 atoms, 720 k-points, spin-polarised): from 18 s (bands at 72 k-points) to 28 s (bands at 320 k-points) on 16 vCPUs (AMD EPYC), summing to 68 s.", "BoltzTraP2, band interpolation and Boltzmann transport, 2 runs (8 atoms, 10 bands): 6 s (72 irreducible k-points) and 7 s (168 irreducible k-points) on 4 vCPUs (AMD EPYC).", "Together these used 19 vCPU-minutes."]}}